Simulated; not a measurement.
{"formula": "AgCrMo2O8", "space_group": "P-3m1", "property": "magnetocrystalline anisotropy and orbital moments", "method": {"name": "r²SCAN with spin–orbit coupling, in the projected form, by second variation", "program": "dft", "known_error": "On insulators with first-row d³ or high-spin d⁵ ions in our tests, it missed the measured anisotropy by up to 0.35 meV per magnetic atom. On eight of those in the DFT code, second variation missed by up to 0.13 meV, which was half of that crystal's measured value, and gave the wrong sign for one with a tiny anisotropy. r²SCAN has no unique form for spins that can tilt. On 60 random magnets with small cells, in the DFT code but with older PAW data and coarser k-meshes, the spin–orbit part in its multicollinear form, which we trust less, differed from the projected form's by a median of 21%, and had the other sign for 6. In the projected form, second variation came within 10% of self-consistent runs for 56 of the 58 of those that had both."}, "notes": ["These values belong to the calculated collinear order, which may well not be the real one, and another order would have others.", "Spin–orbit coupling is added to the collinear state by second variation. In r²SCAN the spin moments within atomic spheres are Cr ±2.33 μB. This calculation leaves out the U, so its moments and gap differ from the ground state's. Without spin–orbit coupling, and on a rough k-mesh, the gap is about 2.3 eV.", "The anisotropy is for 0 K, and includes the dipolar energy. We haven't tested the orbital moments against measurements.", "The remaining notes are on the crystal's structure and ground state.", "In our tests on oxides, the gap in r²SCAN with a U missed measured ones by 0.5 eV on average, and was about as often too wide as too narrow.", "r²SCAN+U can choose the wrong magnetic order, or give one to a crystal that really has none."], "structure": {"cell": {"a": 5.656, "c": 6.336}, "sites": [["Ag", "1a", 0, 0, 0], ["Cr", "1b", 0, 0, 0.5], ["Mo", "2d", "1/3", "2/3", 0.2264], ["O", "2d", "1/3", "2/3", 0.9555], ["O", "6i", 0.1604, 0.8396, 0.3151]], "relaxed_in": "r²SCAN+U (U = 1 eV on Cr and 2.7 eV on Mo)", "starting_structure": "a calculated one from the Alexandria database"}, "values": {"anisotropy_constant_MJ_per_m3": 0.11, "anisotropy_energy_meV_per_magnetic_atom": 0.12, "easy_axis": "[−0.01 −0.02 1]", "hard_axis": "[0.50 1 0.01]", "direction_is_clear_of_the_known_error": false, "orbital_moments_μB": {"spins along [−0.01 −0.02 1]": {"Cr": -0.034}, "spins along a": {"Cr": -0.031}}}, "ground_state": {"method": "r²SCAN+U", "program": "dft", "energy_above_hull_meV_per_atom": 27, "magnetic_order": "antiferromagnetic"}, "notes_on_the_results": {"notes": ["In the calculated order, spins are opposed in 2/3 of the Cr–Cr pairs at 5.66 Å and in none at 6.34 Å. The real crystal's pattern can be another.", "The easiest direction comes out as [−0.01 −0.02 1]. Spins along a cost 0.124 meV per magnetic atom more, and along [0.50 1 0.01], the hardest, 0.136. The barrier between the first two is K = 0.113 MJ/m³. In our tests on insulators semilocal functionals have missed by as much as this K, so which direction is easiest is in some doubt. The order has less symmetry than the crystal, and this is for the domain whose spins are reversed by the shortest step along [110] and kept by that along a.", "In meV per magnetic atom, the energy along a less that along [−0.01 −0.02 1] is made of +0.124 from spin–orbit coupling in second variation and +0.000 from the dipolar fields between the atoms (without a sample's shape). Half the change in each element's spin–orbit energy is Ag +0.009, Cr +0.048, Mo +0.069, O −0.001. That splits what two elements cause together equally between them, and would add up to the first part if second order were exact.", "Orbital moments are means over a site's atoms, projected on orthogonalised (Löwdin) atomic orbitals, in second variation, and positive where parallel to the atom's spin.", "The dipolar part is summed over the spin density of the run without spin–orbit coupling. It leaves out each atom's field on itself, taking an atom to be all the points that lie nearest to it. With touching spheres as the atoms, it would be −0.002 meV per magnetic atom, in place of +0.000.", "In its projected form, r²SCAN sees the spin density only along the direction that is being tested, so a tilt of the spins away from that direction has no exchange field.", "The finest k-mesh has 192 points, with a smearing of 0.05 eV. The directions are compared by their free energies at that smearing. The PAW data and the cutoff, of 594 eV, are the defaults of the DFT code."]}, "run_times": {"this_property": ["r²SCAN single point (24 atoms, 24 k-points, spin-polarised): 24 s on 4 vCPUs (Intel Xeon).", "NumPy and SciPy, dipolar sum over the spin density: 19 s on 4 vCPUs (Intel Xeon).", "r²SCAN single point with force-theorem magnetic anisotropy, continued from the converged state, 2 runs (24 atoms, 24 k-points, spin-polarised): 82 s and 4.5 min (192-point k-mesh for the non-self-consistent bands) on 4 vCPUs (Intel Xeon).", "Together these used 26 vCPU-minutes."]}}